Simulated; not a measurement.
{"formula": "BiPd6O8", "space_group": "Fm-3m", "property": "optical response and colour of a metal", "method": {"name": "r²SCAN", "program": "dft", "known_error": "In our tests on 21 metals, its reflectance near 633 nm missed the measured one by 4 percentage points in the median, but by 19 to 28 in copper, TiN and AuAl₂, and in an earlier test by 38 in VN."}, "notes": ["The spectrum is that of independent particles, without local fields or spin–orbit coupling. The free electrons' damping isn't calculated, but taken as 0.1 eV. The transitions between bands are smeared by 0.1 eV, and their lifetimes, which would smooth peaks and dips, are left out.", "A reflectance is a flat surface's at normal incidence, and the colour is that of its mirror reflection in daylight. They and ε are means over polarisations. The film is free-standing and has that mean ε, and the sunlight is AM1.5G. The sphere is far smaller than the wavelength, and a value for a range is a mean over photon energy. The dip is the lowest clear local minimum from 390 to 750 nm, and its place is only rough.", "The lowest plasmon is taken as the first energy at which ε₁ rises through zero with an ε₂ under 2, or under 5 if that zero is sharp."], "structure": {"cell": {"a": 9.642}, "sites": [["Bi", "4a", 0, 0, 0], ["Pd", "24d", 0, 0.25, 0.25], ["O", "32f", 0.1429, 0.1429, 0.1429]], "relaxed_in": "r²SCAN", "starting_structure": "a guess, made by putting other elements into another crystal's structure, and relaxing or resizing it with learned potentials"}, "values": {"unscreened_plasma_energy_of_free_electrons_eV": 1.21, "lowest_plasmon_eV": null, "interband_onset_eV": 1.19, "reflectance_percent": {"450 nm": 35, "550 nm": 30, "633 nm": 32, "650 nm": 31}, "permittivity_at_633_nm": {"ε1": 9.1, "ε2": 6.9}, "dip_in_reflectance": {"wavelength_nm": 540, "reflectance_percent": 30}, "interband_ε2": {"0.5 eV": 0.12, "0.75 eV": 0.1, "1 eV": 0.2, "1.25 eV": 1.7, "1.5 eV": 7.7, "2 eV": 7.1, "3 eV": 12, "5 eV": 3.7}, "colour_CIELAB": {"L*": 62, "a*": 4, "b*": -5, "C*": 7}, "sunlight_absorbed_by_an_opaque_piece_percent": 69, "daylight_through_a_10_nm_film_percent": 49, "absorption_of_a_small_sphere_in_water_um2_per_um3": {"400 to 700 nm": 12, "700 to 1350 nm": 2.5}, "mean_interband_ε2_from_800_to_2500_nm": 1.7}, "ground_state": {"method": "r²SCAN", "program": "dft", "energy_above_hull_meV_per_atom": 0, "magnetic_order": "none"}, "notes_on_the_results": {"notes": ["The mean ε₁ first rises through zero at 0.37 eV, but with an ε₂ of 2.7 that is too damped to count as a plasmon. With such a loss a zero counts only if its width is under a fifth of its energy, and this one's width is 0.11 eV, which depends on the assumed damping. The mean ε has no plasmon up to 24 eV.", "Up to 8 eV, the mean ε₂ of the transitions between bands has local peaks of 12 at 3.0 eV, 5.2 at 5.3 eV and 6.8 at 6.5 eV. It first reaches 1 at 1.19 eV.", "Between 0.5 and 5 eV, a small sphere of it in water absorbs with its most prominent peak at 3.76 eV, where its cross-section for each volume is 44 μm² per μm³ and ε is 1.0 + 4.8i. The sphere's plasmon needs ε₁ near −3.5 and a small ε₂.", "The remaining notes are on the crystal's structure and ground state.", "The ground state's Fermi level lies about 0.2 eV above a gap of about 0.3 eV, with 1 electron between them for every 15 atoms."]}, "run_times": {"this_property": ["r²SCAN single point with independent-particle optics (15 atoms, 7×7×7 k-mesh, 185 bands, k·p interpolation between the k-points): 56 s on 4 vCPUs (AMD EPYC)."]}}